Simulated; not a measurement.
{"formula": "CaYb2SbBr3", "space_group": "P4/mmm", "property": "a calculation that gave no result", "of": {"calculation": "an absorption spectrum with spin–orbit coupling", "settings": {"gap": "HSE06", "wavelength": 589, "thickness": 500}}, "method": {"name": "an absorption spectrum with spin–orbit coupling, for the crystal as relaxed in r²SCAN+rVV10", "program": "dft"}, "notes": ["The remaining notes are on the crystal's structure and ground state.", "r²SCAN binds trivalent Yb too weakly, by about 0.6 eV for each Yb atom beyond its usual error, and divalent YbCl₂ by 0.4, in our tests against measurement. It also puts Yb's filled 4f levels too high, which narrows the gap of a compound of divalent Yb or closes it.", "The ground state's two gaps alone don't show whether spin–orbit coupling has inverted the bands."], "caution": "The crystal's structure or ground state is in some doubt; see the notes after the results.", "structure": {"cell": {"a": 6.017, "c": 6.017}, "sites": [["Ca", "1a", 0, 0, 0], ["Yb", "2e", 0, 0.5, 0.5], ["Sb", "1b", 0, 0, 0.5], ["Br", "1d", 0.5, 0.5, 0.5], ["Br", "2f", 0, 0.5, 0]], "relaxed_in": "r²SCAN+rVV10", "starting_structure": "a calculated one from the Open Quantum Materials Database"}, "ground_state": {"method": "r²SCAN+rVV10", "program": "dft", "energy_above_hull_meV_per_atom": 31, "magnetic_order": "none"}, "notes_on_the_results": {"notes": ["With spin–orbit coupling r²SCAN's bands have no gap, against 0.10 eV without it, and a metal's spectrum with the coupling hasn't been set up here.", "The remaining notes are on the crystal's structure and ground state.", "In r²SCAN+rVV10, a gap as narrow as this crystal's is often half the real one, or less."]}, "run_times": {"this_calculation": ["r²SCAN single point, 2 runs (7 atoms): 7 s (48 k-points) and 10 s (392 k-points) on 4 vCPUs.", "r²SCAN single point with band energies, 3 runs (7 atoms, 5×5×5 k-mesh): from 6 s (bands at 4 k-points) to 13 s (bands at 80 k-points) on 4 vCPUs, summing to 29 s.", "r²SCAN+SOC single point with band energies (7 atoms, 5×5×5 k-mesh, with a search for the band edges over many further k-points): 8 s on 16 vCPUs (Intel Xeon).", "Together these used 5.2 vCPU-minutes."]}}